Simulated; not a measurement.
{"property": "binding of a point defect to a dislocation", "host": "AlN", "host_structure": "wurtzite", "dislocation": "threading screw (c-type) dislocation", "burgers_vector": "[0001], 4.98 Å long", "line": "[0001]", "form": "a bonding from a further search", "defect": "Ni in place of Al", "series": ["Substitutes for Al, and its vacancy, at the threading screw (c-type) dislocation in AlN, by defect", "Ni in place of Al at the dislocations of AlN, by dislocation"], "definition": "The defect's energy in the perfect crystal less that at its best place found at the core, each over the same cell without it, so that a positive value means attraction. The defect is defined by the atoms added and removed, and may take any shape. The main value has the Fermi level at the middle of each method's own gap, and on each side the charge that HSE06 makes stable there, among those found. The cores' own bands keep their filling.", "cell": "A periodic cell of 672 atoms, 10.0 Å long along the line, has two straight dislocations of opposite sign. Each lies 19 Å from the nearest other, and the cell was strained to cancel its mean stress, except along the line. One dislocation takes the defect.", "method": "Plane-wave PAW DFT in our DFT code, at 0 K, with no vibrations or spin–orbit coupling. Every run has a cutoff of 330 eV (the middle of its fade, and below the program's default for many elements) and Gaussian smearing of 0.01 eV. r²SCAN relaxed the structures, at its own lattice. The values in HSE06 and a dielectric-dependent r²SCAN hybrid (23.6% exact exchange, which is 1/ε∞ in r²SCAN) are single points on those. Each supercell's energy follows our DFT code's search for lower electronic states, magnetic ones included. The reference is a perfect supercell of 672 atoms with the same length along the line. Forces are under 0.02 eV/Å, at the k-point (¼, ¼, ¼). Charged cells have Kumagai and Oba's correction, with r²SCAN's static permittivity (a mean of 8.2), and the two cells are aligned by the potential at the atoms farthest from the cores. A charge counts only where our own test finds its carriers bound to the defect, and not spread through the cell or along a core. A carrier that only a hybrid's own relaxation would trap is missed.", "search": "At the core the learned potential PET-OMat made 62 relaxations, from unlike sites and from random leaps. At each charge of the main search another learned potential relaxed 42 starts. DFT relaxed 15 structures: the lowest of those and some sites picked for their strain or bonding, and at other charges its own lowest and some with a bond opened. The perfect crystal was searched likewise, with 4 in DFT.", "known_errors": "This kind of calculation missed its small check against measurements. In Si, r²SCAN binds neutral O 44% and neutral B 90% more strongly than measured, and neutral Au 53% more weakly, though measurements average over sites. A weaker check of sites, mostly against images of nitride alloys, passed with 9 of 10: in eight cases in GaN, AlN and diamond (four from one experiment) r²SCAN puts the solute on the observed side of the core, as its size alone would, and in GaN it picks the dislocation that gathers more Al, but not the one that gathers more Mg. Binding energies in other hosts, and the charge levels, are unchecked. In 15 repeats, a cell with 1.8 times the atoms changed r²SCAN's binding by 0.025 eV (3%) on average, and by up to 0.08 eV (20%) for a charged dopant in GaAs. In 5, a longer line changed it by 0.016 eV (1%) on average. In 29 random cases, two searches from different seeds, one twice as wide and neither with exchanges of atoms, gave main values within 0.05 eV in 25. For a vacancy and an interstitial in SiC they differed by 0.6 and 0.7 eV (19 and 66%). In 6 cases the energy at some charge differed by over 0.1 eV, so the other charges and the levels are less sure. On 67 bindings in 14 semiconductors, r²SCAN in VASP differed by 0.024 eV (2%) on average, and at most by 0.18 eV (43%), for Cu in InP. That leaves out five in which VASP ended in another spin state, and those in which it gave no value. In 58 tests of r²SCAN, PBEsol and RPBE on small cells, these settings gave forces within 0.5% of those at 600 eV with the default cores.", "charge": {"at_the_core": -1, "in_the_perfect_crystal": -1}, "binding_energy_eV": {"r²SCAN": 2.72, "HSE06": 2.21, "dielectric-dependent r²SCAN hybrid": 1.7}, "agreement": "All find attraction. They span 1.02 eV, or 46% of their mean size.", "by_charge": {"+2": {"r²SCAN at the core": "3 N at 1.82–1.93 Å, 1.0 μB, but not stable while the clean core is neutral, so the core itself may hold these carriers", "r²SCAN in the perfect crystal": "not calculated"}, "+1": {"r²SCAN at the core": "3 N at 1.82–1.92 Å, 0.0 μB", "r²SCAN in the perfect crystal": "4 N at 1.90 Å, 2.0 μB", "binding_eV": {"r²SCAN": 4.24, "HSE06": 4.5}}, "0": {"r²SCAN at the core": "2 N at 1.86–1.89 Å, 1.0 μB", "r²SCAN in the perfect crystal": "4 N at 1.94–1.95 Å, 3.0 μB", "binding_eV": {"r²SCAN": 2.61, "HSE06": 2.79}}, "−1": {"r²SCAN at the core": "4 N + 1 Al at 1.92–2.38 Å, 0.0 μB", "r²SCAN in the perfect crystal": "4 N at 2.00–2.03 Å, 2.0 μB", "binding_eV": {"r²SCAN": 2.72, "HSE06": 2.21}}, "−2": {"r²SCAN at the core": "not calculated", "r²SCAN in the perfect crystal": "4 N at 2.04–2.11 Å, 1.0 μB"}}, "charge_levels": {"about": "Transitions between the charges that count, in eV above the perfect crystal's valence edge, so with no shallow, hydrogen-like ones. HSE06 has only the charges that r²SCAN makes stable, or nearly so, in or near its gap, at the core or in the crystal. The core's are given only within the window in which the clean core stays neutral, as judged by the clean array's bands and by opening or forming a bond to trap two carriers, with like trials of one. Here it's narrowed by a deeper trap, which separate runs found by relaxing a guest's charged form without the guest.", "r²SCAN": {"crystal's_gap": 4.91, "in_the_perfect_crystal": {"+1/0": 0.08, "0/−1": 2.02, "−1/−2": 4.18}, "window": [1.14, 3.24], "at_the_core": {"+1/0": 1.71, "0/−1": 1.91}, "binding_eV_with_the_Fermi_level_at_the_window's_ends": [3.19, 2.72]}, "HSE06": {"crystal's_gap": 5.59, "in_the_perfect_crystal": {"+1/0": 0.16, "0/−1": 2.21, "−1/−2": 4.77}, "window": [1.78, 3.77], "at_the_core": {"+1/0": 1.87, "0/−1": 2.79}, "binding_eV_with_the_Fermi_level_at_the_window's_ends": [2.88, 2.21]}}, "by_place": {"about": "r²SCAN's binding at each unlike place that it relaxed, with the charge 0 there and in the perfect crystal.", "columns": ["x from the core's middle (Å)", "y", "the clean site's volume (% over the crystal's)", "nearest atoms", "binding (eV)"], "rows": [[-0.1, -1.3, 11.7, "2 N at 1.86–1.89 Å, with 1 μB, for 3 in the crystal", 2.61], [-0.1, -1.5, 3.8, "4 N at 1.88–1.91 Å, with 1 μB, for 3 in the crystal", 2.6], [0.6, -0.6, 11.7, "3 N at 1.80–1.82 Å, with 1 μB, for 3 in the crystal", 2.27], [1.0, -1.6, 18.8, "5 N at 2.13–2.47 Å, with 1 μB, for 3 in the crystal", 1.5], [-2.0, 2.2, -10.1, "4 N at 1.86–1.98 Å, with 1 μB, for 3 in the crystal", 1.22], [9.3, 9.9, 0.1, "4 N at 1.93–1.95 Å", 0.01, "between the dislocations"]]}, "structures_in_r²SCAN": {"about": "Of the main states. Atoms are given in Å from the guest, with z along the line, and at the core y normal to {1-100}. The crystal's nearest neighbours are 1.89 Å apart. A Löwdin charge depends on its basis, and suits only a comparison of the two places.", "clean_core": {"period_ang": 9.96, "in_9.96_ang_of_line": {"rings_of_3_4_5_or_7_atoms": {"4": 4}, "atoms_without_their_four_usual_neighbours": {"Al bonded to 3 N": 4, "N bonded to 3 Al": 4}}, "shortest_and_longest_bonds_ang": {"Al–N": [1.75, 2.12]}, "least_and_greatest_bond_angle_deg": [82, 162]}, "at_the_core": {"ang_from_the_core's_middle": 1.5, "clean_site's_Voronoi_volume_percent_over_the_crystal's": 3.8, "clean_site's_neighbours": {"N": 4}, "electron's_potential_energy_at_the_clean_site_over_the_far_atoms'_eV": -0.12, "nearest_atoms": "4 N + 1 Al at 1.92–2.38 Å", "ang_off_its_site": 0.08, "host_atoms_that_moved_over_0.3_bonds": 0, "Lowdin_charge_e": 0.94, "moment_added_to_the_cell_muB": 0.0, "charge_correction_eV": 0.06, "atoms": ["Ni 0.00 0.00 0.00", "N 1.85 -0.38 0.37", "N 0.02 0.27 1.90", "N 0.14 0.04 -1.94", "N -1.79 -0.57 -0.58", "Al 1.80 -0.53 -1.46", "Al -0.36 1.96 1.36", "Al -1.59 -2.24 0.15", "Al 1.58 -2.14 0.84", "Al -1.58 -0.45 2.35", "Al -1.59 -0.50 -2.39", "N 0.09 -3.04 -0.13", "Al -3.14 0.58 -0.50"]}, "in_the_perfect_crystal": {"nearest_atoms": "4 N at 2.00–2.03 Å", "ang_off_its_site": 0.05, "host_atoms_that_moved_over_0.3_bonds": 0, "Lowdin_charge_e": 1.26, "moment_added_to_the_cell_muB": 2.0, "guest's_Hirshfeld_moment_muB": 1.59, "charge_correction_eV": 0.06, "atoms": ["Ni 0.00 0.00 0.00", "N -1.66 -0.94 -0.60", "N 1.69 -0.91 -0.59", "N 0.04 1.93 -0.59", "N 0.03 0.03 2.03", "Al -1.54 -0.87 -2.45", "Al 1.59 -0.87 -2.45", "N 0.02 0.02 -3.05", "Al 0.03 1.82 -2.45", "Al -1.52 -0.86 2.51", "Al -1.54 -2.66 0.03", "Al 1.57 -0.86 2.51", "Al 1.58 -2.65 0.03", "Al -3.09 0.02 0.03", "Al 0.03 1.81 2.51", "Al -1.52 2.71 0.03", "Al 3.13 0.03 0.03", "Al 1.58 2.71 0.03"]}}, "run_times": ["r²SCAN relaxation of the host alone in the dipole's cell, with a search for lower electronic states, in our DFT code (672 atoms): 553 s on 16 vCPUs (AMD EPYC).", "a search of a defect's sites and shapes, with the learned potential PET-OMat, 2 runs (672 atoms): 140 to 252 s each on 16 vCPUs (AMD EPYC).", "r²SCAN relaxation of the defect in the dipole's cell, with a search for lower electronic states, in our DFT code, 15 runs (672 atoms): 36 to 114 s each on one H100.", "relaxations with a learned potential, and not DFT, 8 runs (672 atoms): 5 to 17 s each on one shared H100.", "r²SCAN relaxation of the host after the guest has left, in the dipole's cell, with a search for lower electronic states, in our DFT code, 8 runs (672 atoms): 24 to 36 s each on one H100.", "HSE06 single point of the defect in the dipole's cell, with a search for lower electronic states, in our DFT code, 4 runs (672 atoms): 59 to 118 s each on one H100.", "HSE06 single point of the host alone in the dipole's cell, with a search for lower electronic states, in our DFT code (672 atoms): 37 s on one H200.", "r²SCAN relaxation of carriers that the clean core traps, in the dipole's cell, with a search for lower electronic states, in our DFT code, 11 runs (672 atoms): 645 to 8,561 s each on 16 vCPUs (AMD EPYC, Intel Xeon).", "r²SCAN relaxation of the host after the guest has left, in the dipole's cell, with a search for lower electronic states, in our DFT code, 3 runs (672 atoms): 529 to 1,340 s each on 16 vCPUs (AMD EPYC, Intel Xeon).", "HSE06 single point of carriers that the clean core traps, in the dipole's cell, with a search for lower electronic states, in our DFT code, 4 runs (672 atoms): 1,423 to 1,816 s each on 32 vCPUs (AMD EPYC 9755, Intel Xeon).", "dielectric-dependent r²SCAN hybrid single point of the defect in the dipole's cell, with a search for lower electronic states, in our DFT code (672 atoms): 125 s on one H100.", "dielectric-dependent r²SCAN hybrid single point of the host alone in the dipole's cell, with a search for lower electronic states, in our DFT code (672 atoms): 53 s on one H200.", "r²SCAN relaxation of the host alone in the perfect supercell, with a search for lower electronic states, in our DFT code (672 atoms): 371 s on 16 vCPUs (AMD EPYC).", "r²SCAN relaxation of the defect in the perfect supercell, with a search for lower electronic states, in our DFT code, 4 runs (672 atoms): 35 to 65 s each on one H100.", "HSE06 single point of the defect in the perfect supercell, with a search for lower electronic states, in our DFT code, 4 runs (672 atoms): 51 to 259 s each on one H100.", "HSE06 single point of the host alone in the perfect supercell, with a search for lower electronic states, in our DFT code (672 atoms): 45 s on one H200.", "dielectric-dependent r²SCAN hybrid single point of the defect in the perfect supercell, with a search for lower electronic states, in our DFT code (672 atoms): 355 s on one H100.", "dielectric-dependent r²SCAN hybrid single point of the host alone in the perfect supercell, with a search for lower electronic states, in our DFT code (672 atoms): 54 s on one H200."]}